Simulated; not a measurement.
{"formula": "OsSi4As4", "space_group": "P1", "property": "electric field gradients and quadrupole couplings", "method": {"name": "r²SCAN", "program": "dft", "known_error": "These runs use's own PAW data, which differ from the ground state's."}, "notes": ["The gradients are for atoms at rest. Vzz is the tensor's principal value of largest size. A coupling is the size of eQVzz/h, for the isotope's tabulated quadrupole moment Q (Stone, IAEA, INDC(NDS)-0833, 2021). A site's number counts its element's sites in the structure's order.", "Spin–orbit coupling is left out, which can move the gradients at and beside Os. In our tests it moved some heavy elements' by next to nothing, and Bi's in Bi₂Se₃ by over half.", "We haven't compared a gradient at Os with measurement, so the known error doesn't cover it.", "The remaining notes are on the crystal's structure and ground state.", "The gap in r²SCAN is typically 20 to 30% too narrow, by our tests.", "With spin–orbit coupling a gap in r²SCAN is usually too narrow, so it needn't be nearer the real one than the gap without."], "caution": "Some of these results are doubtful; see the notes after them.", "values": {"sites": {"Os": {"Vzz_1e21_V_per_m2": -4.1, "asymmetry": 0.75, "Vzz_axis": "at 13° to its shortest bond (to Si)", "isotope": "189Os", "quadrupole_coupling_size_MHz": 85.4, "highest_NQR_line_MHz": 46.5}, "Si1": {"Vzz_1e21_V_per_m2": 1.59, "asymmetry": 0.22}, "Si2": {"Vzz_1e21_V_per_m2": -6.51, "asymmetry": 0.42}, "Si3": {"Vzz_1e21_V_per_m2": -5.96, "asymmetry": 0.23}, "Si4": {"Vzz_1e21_V_per_m2": -6.09, "asymmetry": 0.12}, "As1": {"Vzz_1e21_V_per_m2": -6.44, "asymmetry": 0.09, "isotope": "75As", "quadrupole_coupling_size_MHz": 48.4, "highest_NQR_line_MHz": 24.3}, "As2": {"Vzz_1e21_V_per_m2": -6.55, "asymmetry": 0.95, "isotope": "75As", "quadrupole_coupling_size_MHz": 49.2, "highest_NQR_line_MHz": 28.1}, "As3": {"Vzz_1e21_V_per_m2": 9.37, "asymmetry": 0.61, "isotope": "75As", "quadrupole_coupling_size_MHz": 70.5, "highest_NQR_line_MHz": 37.3}, "As4": {"Vzz_1e21_V_per_m2": 6.46, "asymmetry": 0.55, "isotope": "75As", "quadrupole_coupling_size_MHz": 48.6, "highest_NQR_line_MHz": 25.5}}}, "structure": {"cell": {"a": 5.151, "b": 5.87, "c": 6.417, "alpha": 85.43, "beta": 68.35, "gamma": 70.55}, "sites": [["Os", "1a", 0, 0, 0], ["Si", "1a", 0.2392, 0.3604, 0.4368], ["Si", "1a", 0.3508, 0.6162, 0.8889], ["Si", "1a", 0.6836, 0.7941, 0.2245], ["Si", "1a", 0.8517, 0.9835, 0.7005], ["As", "1a", 0.1651, 0.0277, 0.3237], ["As", "1a", 0.3441, 0.2405, 0.7655], ["As", "1a", 0.6269, 0.4272, 0.1253], ["As", "1a", 0.7666, 0.6578, 0.5692]], "relaxed_in": "r²SCAN", "starting_structure": "a calculated one from the Alexandria database"}, "ground_state": {"method": "r²SCAN", "program": "dft", "energy_above_hull_meV_per_atom": 36, "magnetic_order": "none"}, "notes_on_the_results": {"notes": ["By Löwdin's projections in the DFT code, Os's d orbitals hold 7.32 electrons, and dxy + dx²−y² − (dxz + dyz)/2 − dz² is −0.03, with z along the axis of Vzz. These counts move charge from anions to cations, so they compare only between sites with like neighbours, and to about 0.03 electron. A positive imbalance makes Vzz more positive, but uneven p orbitals, which aren't counted, often outweigh it.", "Where the asymmetry is near 1, Vzz's sign and axis say little."]}, "run_times": {"this_property": ["r²SCAN single point with electric field gradients (9 atoms, 245 k-points): 53 s on 4 vCPUs (Intel Xeon).", "r²SCAN single point (9 atoms, 245 k-points): 21 s on 16 vCPUs (Intel Xeon).", "Together these used 9.1 vCPU-minutes."]}}